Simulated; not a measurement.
{"formula": "KMgF3", "space_group": "Pm-3m", "property": "the optical frequencies, with the atoms that move in each", "method": {"name": "lattice dynamics at Γ, starting from the crystal as relaxed in r²SCAN+D3", "program": "our DFT code", "run_in": "r²SCAN+D3", "as_run": ["Our DFT code calculated the vibrations at Γ by perturbation theory in r²SCAN+D3, for the relaxed crystal."], "in_general": "The harmonic frequencies at the zone centre of the primitive cell are calculated in the ground state's own method and magnetic order, for a metal or an insulator. They leave out the longitudinal shift, anharmonicity and the rest of the zone, so they can't show that a crystal is stable. Against 15 or more crystals' measurements, r²SCAN's and HSE06's highest frequency was typically 2 or 3% off, more if soft. Our DFT code gives the force constants, or VASP the forces on displaced atoms, from which our own scripts take them. The scripts impose the crystal's symmetry and the acoustic sum rule, and find the modes."}, "notes": ["Our DFT code calculated the vibrations at Γ by perturbation theory in r²SCAN+D3, for the relaxed crystal."], "structure": {"cell": {"a": 3.963}, "sites": [["K", "1a", 0, 0, 0], ["Mg", "1b", 0.5, 0.5, 0.5], ["F", "3c", 0, 0.5, 0.5]], "relaxed_in": "r²SCAN+D3", "starting_structure": "a measured one from the Crystallography Open Database"}, "values": {"lowest_optical_vibration_at_Γ_in_cm⁻¹": 164, "highest_vibration_at_Γ_without_the_longitudinal_shift_in_cm⁻¹": 490}, "notes_on_the_results": {"notes": ["Optical vibrations at Γ in cm⁻¹, each with the element that has the largest share of its kinetic energy: 164 (×3, 67% K), 198 (×3, 100% F), 295 (×3, 57% F), 490 (×3, 69% F). In a polar crystal these are the transverse frequencies.", "Each element's frequency in cm⁻¹, if one of its atoms moved in every primitive cell, all in step, with the other atoms held, as a root mean square over sites and directions: K 136, Mg 337 and F 295. That leaves out the forces between an atom and its own copies, the nearest 4.0 Å away, so an atom that moved alone could be far faster. The root mean square of all the frequencies at Γ, with the three acoustic ones as zero, is 280 cm⁻¹."]}, "run_times": {"this_calculation": ["Our DFT code, r²SCAN+D3 DFPT Γ-point phonons with their ground state (5 atoms, 128 k-points): 15 s on 4 vCPUs (AMD EPYC)."]}}